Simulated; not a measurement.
{"molecule": "IrMe(CO)", "what": "How carbonyl(methyl)iridium ionises, takes up an electron and breaks into ions, in the gas", "formula": "C2H3IrO", "ligands": {"Me": "methyl", "CO": "carbonyl"}, "about": "Each species is calculated as one molecule in vacuum, in its lowest form found. Molecules are chosen to fill series, and some have never been made.", "series": ["The ions of MMe(CO), in the gas", "The ions of Ir(CO)X, in the gas", "The ions of IrMe(CO)ₙ, in the gas", "Ions by the loss of Me from MMe(CO), in the gas", "Ions by the loss of X from Ir(CO)X, in the gas", "Ions by the loss of Me from IrMe(CO)ₙ, in the gas", "Ions by the loss of CO from MMe(CO), in the gas", "Ions by the loss of CO from Ir(CO)X, in the gas", "Ions by the loss of CO from IrMe(CO)ₙ, in the gas"], "method": {"program": "PySCF 2.15.1, with density fitting. Our own code converges most of its orbitals, by direct minimisation, moves the atoms, and does some of its sums in a faster order.", "structures": "Relaxed in ωB97X-D3(BJ) and def2-TZVP (def2-SVP on C and H past 12 atoms), with core potentials beyond Kr, and with diffuse s and p functions for an anion. Differences of its forces gave the harmonic vibrations. Hirshfeld's charges and spins rest on spherical, spin-restricted Hartree–Fock atoms in their ground configurations, with fractional fillings.", "search": "A neutral's shapes, conformers and spins were searched with the learned potential OrbMol-v2, and then with DFT. Each ion was relaxed in its likely spins, first in def2-SVP, from the neutral's structure, from forms that the potential proposed and, with up to 8 atoms, from stretched and bent ones. It's the lowest form that any start reached, even if its bonds changed. Other isomers weren't searched for, and may lie lower.", "energies": "Differences of single points on those structures, with all electrons and scalar relativity (X2C), in x2c-TZVPPall with diffuse s, p and d functions (on H, x2c-TZVPall with a diffuse s). Each electronic state is the lowest found in ωB97X-D3(BJ), and the other methods start from it. Open shells are unrestricted, and so is a singlet where that was found to lower it. The main method is ωB97M-V, whose VV10 term is added after convergence, and B2GP-PLYP is a double hybrid. Each species has the spin that is lowest in ωB97M-V, unless all three other functionals put another lower. PBE0, and r²SCAN more so, tend to spread a hole or an extra electron too widely, which makes such ions too stable. An anion counts only if it holds its electron, in ωB97M-V and at its own structure, since the energy of one that doesn't depends on the basis.", "CCSD(T)": "On BHandHLYP's determinant of the same state, in x2c-QZVPPall with diffuse s to f functions (on H, x2c-TZVPPall with diffuse s and p). The empty orbitals are cut to the natural ones with fillings over about 10⁻⁴, and MP2 adds the rest. The valence is correlated, with the outer core of groups 1 to 12 and the filled d shell of groups 13 and 14. It isn't extrapolated to a complete basis.", "shared_terms": "Every method's value includes the same spin–orbit shift, from two-component X2C with Boettger's screening, in a split-valence basis, with 30% exact and 70% non-collinear Slater exchange, whose spin part is scaled where a transition metal's spin would otherwise change. In tests that scaling itself lowered a state by up to 0.14 eV (2% of an ionisation energy), and which states had it isn't recorded. The shift can also miss much of a degenerate level's lowering, which matters most in small radicals of heavy metals. Adiabatic values and thresholds are for 0 K, with the same unscaled zero-point energies. Vertical ones have none. An affinity is positive where the anion lies below the neutral.", "neutrals_whose_search_was_refined_in_PBE0-D3(BJ)_in_dft": ["CH3", "CO"]}, "checks_against_measurements": ["On 24 measured vertical ionisation energies of transition metals' compounds (d⁰ and d¹⁰ halides and oxides, metallocenes and two carbonyls), ωB97M-V is off by a mean of 0.22 eV (2.3%), which passes the limit of 5% that was set beforehand, as do its trends. It had no case like this one, so this counts as unchecked.", "On 23 measured adiabatic ionisation energies of transition metals' compounds (small oxides, carbonyls, Cp compounds and three monofluorides), ωB97M-V is off by a mean of 0.22 eV (2.9%), which passes the limit of 5% that was set beforehand, as do its trends. It had no case like this one, so this counts as unchecked.", "On 36 measured adiabatic electron affinities of transition metals' compounds (mostly oxides and carbonyls, with only two halides), ωB97M-V is off by a mean of 0.20 eV (9.8%), which passes the limit of 12% that was set beforehand, as do its trends. It had no case like this one, so this counts as unchecked.", "On 14 measured vertical detachment energies (two thirds of them of metal halides' closed-shell anions), ωB97M-V is off by a mean of 0.13 eV (2.7%), but that is too few to judge. It gave no value for 1 more. Its mean signed error is -2.0%, and its largest is 0.22 eV. Its differences between related molecules are 17% off, and 5 of the 5 that are clearly not zero have the right sign. The other methods' mean errors are PBE0-D3(BJ) 11.1% on 14, r²SCAN-D4 15.0% on 14, B2GP-PLYP-D3(BJ) 5.4% on 14, CCSD(T) 1.2% on 14.", "On 16 measured thresholds of dissociative ionisation (of halomethanes, three hydrides and three carbonyls), ωB97M-V is off by a mean of 0.25 eV (2.1%), which passes the limit of 3% that was set beforehand, as do its trends. It had no case like this one, so this counts as unchecked.", "Vertical affinities and the other thresholds have no check of their own."], "check_of_the_search": "120 of these molecules, of up to 25 atoms, were drawn at random and calculated again from other starts, with twice the search. Of 63 main-group ones, 59 kept their ionisation energies and adiabatic affinity within 0.05 eV (about 0.5% of an ionisation energy), and in 1 a value changed by over 0.2 eV or only one search found the ion. Of 57 with a transition metal, 54 kept their ionisation energies and adiabatic affinity within 0.05 eV (about 0.5% of an ionisation energy), and in none a value changed by over 0.2 eV or only one search found the ion.", "check_in_a_second_code": "Psi4 1.11 repeated ωB97M-V's single points for 56 small molecules drawn at random, from its own first guess and with no search for the electronic state. Of 99 adiabatic ionisation energies and affinities, 88 agree within 0.02 eV (about 0.2% of an ionisation energy, or 1% of an affinity), and 9 differ by over 0.1 eV. In 8 of those Psi4's total energies are the higher, as they would be if it stopped in a higher state. The median difference is 0.3 meV. ", "doubts": ["Some of these results are doubtful; see the notes after them."], "ionisation": {"vertical_ionisation_energy": {"eV": {"ωB97M-V": 7.89, "PBE0-D3(BJ)": 7.97, "r²SCAN-D4": 8.04, "B2GP-PLYP-D3(BJ)": 8.17, "CCSD(T)": 8.15}, "agreement": "They agree on its sign, and span 0.28 eV (4% of ωB97M-V's).", "of_which_eV": {"spin–orbit": -0.22}}, "adiabatic_ionisation_energy": {"eV": {"ωB97M-V": 7.79, "PBE0-D3(BJ)": 7.93, "r²SCAN-D4": 8.04, "B2GP-PLYP-D3(BJ)": 8.14, "CCSD(T)": 8.09}, "agreement": "They agree on its sign, and span 0.35 eV (4% of ωB97M-V's).", "of_which_eV": {"zero-point": 0.01, "spin–orbit": -0.22}}, "the_ion's_relaxation_from_the_neutral's_structure_in_ωB97M-V_eV": -0.11, "the_orbital_that_is_emptied_in_ωB97M-V": {"percent_on": {"Ir 5d": 72, "Ir 6s": 24}, "rms_radius_Å": 1.3, "without_that_electron_it_is_a": "doublet"}}, "attachment": {"vertical_electron_affinity": {"eV": {"ωB97M-V": 0.75, "PBE0-D3(BJ)": 0.83, "r²SCAN-D4": 0.88, "B2GP-PLYP-D3(BJ)": 0.8, "CCSD(T)": 0.82}, "agreement": "They agree on its sign, and span 0.13 eV (17% of ωB97M-V's).", "of_which_eV": {"spin–orbit": 0.17}}, "adiabatic_electron_affinity": {"eV": {"ωB97M-V": 2.24, "PBE0-D3(BJ)": 2.09, "r²SCAN-D4": 2.06, "B2GP-PLYP-D3(BJ)": 2.14, "CCSD(T)": 2.17}, "agreement": "They agree on its sign, and span 0.18 eV (8% of ωB97M-V's).", "of_which_eV": {"zero-point": 0.07, "spin–orbit": 0.3}}, "anion's_vertical_detachment_energy": {"eV": {"ωB97M-V": 2.6, "PBE0-D3(BJ)": 2.58, "r²SCAN-D4": 2.65, "B2GP-PLYP-D3(BJ)": 2.88, "CCSD(T)": 2.85}, "agreement": "They agree on its sign, and span 0.30 eV (12% of ωB97M-V's).", "of_which_eV": {"spin–orbit": -0.04}}, "the_ion's_relaxation_from_the_neutral's_structure_in_ωB97M-V_eV": -1.29, "the_extra_electron's_orbital_in_the_relaxed_anion_in_ωB97M-V": {"percent_on": {"Ir 6s": 50, "Ir 5d": 44, "C 2p": 4}, "rms_radius_Å": 1.6, "without_that_electron_it_is_a": "triplet"}}, "breaking": {"a_threshold_is": "The least energy that an electron has to bring, for two parts at rest in their lowest forms. An ion can appear later than that, since no barrier or rate of breaking is calculated, and attachment happens only at the molecule's resonances, which aren't calculated either. A negative threshold means that the step gives out energy. To break a bond into neutrals or an ion pair, an electron usually has to excite the molecule first, which can take several eV more than the energy given. Only the breaks that are listed were calculated, and another, such as one within a ligand or the loss of H2 or HX, may need less.", "breaks": [{"parts": [{"species": "Ir(CO)", "name": "carbonyliridium", "spins": {"Ir(CO)": "doublet", "Ir(CO)⁺": "triplet", "Ir(CO)⁻": "singlet"}, "in_ωB97M-V_eV": {"adiabatic ionisation energy": 8.41, "adiabatic electron affinity": 0.89}}, {"species": "CH3", "name": "methyl radical", "spins": {"CH3": "doublet", "CH3⁺": "singlet", "CH3⁻": "singlet"}, "in_ωB97M-V_eV": {"adiabatic ionisation energy": 9.74, "adiabatic electron affinity": 0.05}}], "thresholds": [{"bond dissociation energy at 0 K": "IrMe(CO) → Ir(CO) + CH3", "eV": {"ωB97M-V": 2.25, "PBE0-D3(BJ)": 2.38, "r²SCAN-D4": 2.36, "B2GP-PLYP-D3(BJ)": 2.43, "CCSD(T)": 2.4}, "agreement": "They agree on its sign, and span 0.18 eV (8% of ωB97M-V's).", "of_which_eV": {"zero-point": -0.17, "spin–orbit": -0.28}}, {"dissociative ionisation": "e⁻ + IrMe(CO) → Ir(CO)⁺ + CH3 + 2 e⁻", "eV": {"ωB97M-V": 10.66, "PBE0-D3(BJ)": 10.95, "r²SCAN-D4": 11.09, "B2GP-PLYP-D3(BJ)": 11.18, "CCSD(T)": 11.08}, "agreement": "They agree on its sign, and span 0.52 eV (5% of ωB97M-V's).", "of_which_eV": {"zero-point": -0.18, "spin–orbit": -0.31}, "dissociation_energy_of_IrMe(CO)⁺_into_these_in_ωB97M-V_eV": 2.87}, {"dissociative ionisation": "e⁻ + IrMe(CO) → Ir(CO) + CH3⁺ + 2 e⁻", "eV": {"ωB97M-V": 11.98, "PBE0-D3(BJ)": 12.37, "r²SCAN-D4": 12.51, "B2GP-PLYP-D3(BJ)": 12.2, "CCSD(T)": 12.2}, "agreement": "They agree on its sign, and span 0.53 eV (4% of ωB97M-V's).", "of_which_eV": {"zero-point": -0.13, "spin–orbit": -0.28}, "dissociation_energy_of_IrMe(CO)⁺_into_these_in_ωB97M-V_eV": 4.19}, {"dissociative attachment": "e⁻ + IrMe(CO) → Ir(CO)⁻ + CH3", "eV": {"ωB97M-V": 1.35, "PBE0-D3(BJ)": 1.2, "r²SCAN-D4": 1.08, "B2GP-PLYP-D3(BJ)": 0.94, "CCSD(T)": 0.96}, "agreement": "They agree on its sign, and span 0.41 eV (30% of ωB97M-V's).", "of_which_eV": {"zero-point": -0.18, "spin–orbit": 0.08}, "dissociation_energy_of_IrMe(CO)⁻_into_these_in_ωB97M-V_eV": 3.59}, {"dissociative attachment": "e⁻ + IrMe(CO) → Ir(CO) + CH3⁻", "eV": {"ωB97M-V": 2.19, "PBE0-D3(BJ)": 2.45, "r²SCAN-D4": 2.49, "B2GP-PLYP-D3(BJ)": 2.47, "CCSD(T)": 2.34}, "agreement": "They agree on its sign, and span 0.30 eV (14% of ωB97M-V's).", "of_which_eV": {"zero-point": -0.2, "spin–orbit": -0.28}, "dissociation_energy_of_IrMe(CO)⁻_into_these_in_ωB97M-V_eV": 4.43}, {"ion pair": "e⁻ + IrMe(CO) → Ir(CO)⁺ + CH3⁻ + e⁻", "eV": {"ωB97M-V": 10.6, "PBE0-D3(BJ)": 11.02, "r²SCAN-D4": 11.22, "B2GP-PLYP-D3(BJ)": 11.23, "CCSD(T)": 11.02}, "agreement": "They agree on its sign, and span 0.63 eV (6% of ωB97M-V's).", "of_which_eV": {"zero-point": -0.21, "spin–orbit": -0.31}}]}, {"parts": [{"species": "IrMe", "name": "methyliridium", "spins": {"IrMe": "triplet", "IrMe⁺": "quartet", "IrMe⁻": "doublet"}, "in_ωB97M-V_eV": {"adiabatic ionisation energy": 8.3, "adiabatic electron affinity": 0.97}}, {"species": "CO", "name": "carbon monoxide", "spins": {"CO": "singlet", "CO⁺": "doublet"}, "in_ωB97M-V_eV": {"adiabatic ionisation energy": 14.21}, "notes": ["No form of CO⁻ was found that holds its electron and lies less than 1 eV above CO, in ωB97X-D3(BJ) and without zero-point energy."]}], "thresholds": [{"bond dissociation energy at 0 K": "IrMe(CO) → IrMe + CO", "eV": {"ωB97M-V": 1.88, "PBE0-D3(BJ)": 2.44, "r²SCAN-D4": 2.61, "B2GP-PLYP-D3(BJ)": 2.5, "CCSD(T)": 2.23}, "agreement": "They agree on its sign, and span 0.73 eV (39% of ωB97M-V's).", "of_which_eV": {"zero-point": -0.12, "spin–orbit": -0.44}}, {"dissociative ionisation": "e⁻ + IrMe(CO) → IrMe⁺ + CO + 2 e⁻", "eV": {"ωB97M-V": 10.18, "PBE0-D3(BJ)": 10.64, "r²SCAN-D4": 10.91, "B2GP-PLYP-D3(BJ)": 10.84, "CCSD(T)": 10.56}, "agreement": "They agree on its sign, and span 0.73 eV (7% of ωB97M-V's).", "of_which_eV": {"zero-point": -0.13, "spin–orbit": -0.44}, "dissociation_energy_of_IrMe(CO)⁺_into_these_in_ωB97M-V_eV": 2.39}, {"dissociative ionisation": "e⁻ + IrMe(CO) → IrMe + CO⁺ + 2 e⁻", "eV": {"ωB97M-V": 16.1, "PBE0-D3(BJ)": 16.41, "r²SCAN-D4": 16.45, "B2GP-PLYP-D3(BJ)": 16.52, "CCSD(T)": 16.23}, "agreement": "They agree on its sign, and span 0.42 eV (3% of ωB97M-V's).", "of_which_eV": {"zero-point": -0.11, "spin–orbit": -0.44}, "dissociation_energy_of_IrMe(CO)⁺_into_these_in_ωB97M-V_eV": 8.31}, {"dissociative attachment": "e⁻ + IrMe(CO) → IrMe⁻ + CO", "eV": {"ωB97M-V": 0.91, "PBE0-D3(BJ)": 1.36, "r²SCAN-D4": 1.52, "B2GP-PLYP-D3(BJ)": 1.46, "CCSD(T)": 1.02}, "agreement": "They agree on its sign, and span 0.61 eV (67% of ωB97M-V's).", "of_which_eV": {"zero-point": -0.16, "spin–orbit": -0.27}, "dissociation_energy_of_IrMe(CO)⁻_into_these_in_ωB97M-V_eV": 3.15}, {"ion pair": "e⁻ + IrMe(CO) → IrMe⁻ + CO⁺ + e⁻", "eV": {"ωB97M-V": 15.12, "PBE0-D3(BJ)": 15.34, "r²SCAN-D4": 15.35, "B2GP-PLYP-D3(BJ)": 15.49, "CCSD(T)": 15.02}, "agreement": "They agree on its sign, and span 0.47 eV (3% of ωB97M-V's).", "of_which_eV": {"zero-point": -0.15, "spin–orbit": -0.27}}]}], "notes": ["In ωB97M-V the lowest dissociative ionisation here is e⁻ + IrMe(CO) → IrMe⁺ + CO + 2 e⁻, at 10.18 eV. It's the lowest in the other methods too.", "In ωB97M-V the lowest dissociative attachment here is e⁻ + IrMe(CO) → IrMe⁻ + CO, at 0.91 eV. Another is lower in PBE0-D3(BJ), r²SCAN-D4, B2GP-PLYP-D3(BJ) and CCSD(T)."]}, "structures": [{"species": "IrMe(CO)", "spin": "singlet", "spins_relaxed": ["singlet", "triplet"], "starts_relaxed": {"by the learned potential": 46, "by DFT": 11}, "in_ωB97X-D3(BJ)": {"parts": [{"part": "Ir", "count": 1, "Hirshfeld_charge_e": 0.11}, {"part": "Me", "count": 1, "distances_Å": {"Ir–C": 1.986}, "Hirshfeld_charge_e": -0.05}, {"part": "CO", "count": 1, "distances_Å": {"Ir–C": 1.765}, "Hirshfeld_charge_e": -0.06}], "angles_degrees": {"C–Ir–C": [96]}, "zero_point_energy_eV": 1.21, "harmonic_wavenumbers_cm⁻¹": "127 131 471 475 616 625 789 822 1290 1422 1471 2097 2950 3089 3136", "atoms_Å": "Ir 0.000 0.000 0.000; C 0.372 1.134 1.588; H 1.008 0.646 2.331; H -0.637 1.271 2.025; H 0.777 2.117 1.336; C 1.672 -0.119 -0.552; O 2.778 -0.166 -0.869"}}, {"species": "IrMe(CO)⁺", "spin": "doublet", "⟨S²⟩_in_ωB97M-V": 0.75, "spins_relaxed": ["doublet", "quartet"], "starts_relaxed": {"by the learned potential": 28, "by DFT": 7}, "in_ωB97X-D3(BJ)": {"parts": [{"part": "Ir", "count": 1, "Hirshfeld_charge_e": 0.65, "Hirshfeld_spin": 0.99}, {"part": "Me", "count": 1, "distances_Å": {"Ir–C": 2.01}, "Hirshfeld_charge_e": 0.14, "Hirshfeld_spin": 0.0}, {"part": "CO", "count": 1, "distances_Å": {"Ir–C": 1.833}, "Hirshfeld_charge_e": 0.22, "Hirshfeld_spin": 0.01}], "angles_degrees": {"C–Ir–C": [95]}, "zero_point_energy_eV": 1.217, "harmonic_wavenumbers_cm⁻¹": "124 126 427 461 536 603 773 846 1321 1411 1462 2253 2987 3132 3177", "atoms_Å": "Ir 0.000 0.000 0.000; C 0.547 1.267 1.461; H 1.273 0.821 2.141; H -0.419 1.413 1.975; H 0.911 2.215 1.064; C 1.678 -0.141 -0.723; O 2.722 -0.205 -1.142"}}, {"species": "IrMe(CO)⁻", "spin": "doublet", "⟨S²⟩_in_ωB97M-V": 0.76, "spins_relaxed": ["doublet", "quartet"], "starts_relaxed": {"by the learned potential": 24, "by DFT": 7}, "in_ωB97X-D3(BJ)": {"parts": [{"part": "Ir", "count": 1, "Hirshfeld_charge_e": -0.24, "Hirshfeld_spin": 1.06}, {"part": "Me", "count": 1, "distances_Å": {"Ir–C": 2.143}, "Hirshfeld_charge_e": -0.41, "Hirshfeld_spin": 0.01}, {"part": "CO", "count": 1, "distances_Å": {"Ir–C": 1.821}, "Hirshfeld_charge_e": -0.36, "Hirshfeld_spin": -0.06}], "angles_degrees": {"C–Ir–C": [179]}, "zero_point_energy_eV": 1.143, "harmonic_wavenumbers_cm⁻¹": "29i 83 469 484 490 577 621 650 1169 1448 1452 1963 2974 3028 3031", "atoms_Å": "Ir 0.000 0.000 0.000; C -0.976 0.972 1.642; H -0.652 0.565 2.614; H -2.070 0.858 1.602; H -0.773 2.054 1.671; C 0.827 -0.861 -1.375; O 1.358 -1.427 -2.252"}}], "notes_on_the_results": {"doubts": ["ωB97M-V is 0.42 eV from CCSD(T) for e⁻ + IrMe(CO) → Ir(CO)⁺ + CH3⁻ + e⁻ (and over 0.35 eV for 4 more thresholds), so the main value is unsure.", "CCSD(T) is unsure, since its triples move it by 0.65 eV for e⁻ + IrMe(CO) → IrMe⁺ + CO + 2 e⁻.", "The spin–orbit shift, which is only rough for a transition metal's ions, is 0.44 eV for e⁻ + IrMe(CO) → IrMe + CO⁺ + 2 e⁻ (and over 0.3 eV for the adiabatic electron affinity and 4 more thresholds).", "In the reference determinant of B2GP-PLYP-D3(BJ), IrMe⁻ is a mixture of spins (⟨S²⟩ is 0.98, against 0.75 for a pure doublet), which makes B2GP-PLYP-D3(BJ) less sure."]}, "run_times": ["search over shapes, conformers and spins, with the learned potential OrbMol-v2, 3 runs (3 to 7 atoms): 11 to 28 s each on 4 vCPUs (AMD EPYC, Intel Xeon).", "ωB97X-D3(BJ) relaxations of a neutral species, with its vibrations, and its single points in four functionals and with spin–orbit coupling, and its ions at that structure, its Hartree–Fock orbitals and its dipole in small fields, in PySCF, 5 runs (2 to 7 atoms): 21 to 973 s each on 4 vCPUs (AMD EPYC, Intel Xeon).", "CCSD(T) in a quadruple-zeta basis, in PySCF, 6 runs (7 atoms): 138 to 966 s each on 16 vCPUs (AMD EPYC).", "search over the ions' shapes, conformers and spins, with the learned potential OrbMol-v2, 4 runs (3 to 7 atoms): 16 to 39 s each on 4 vCPUs (AMD EPYC, Intel Xeon).", "ωB97X-D3(BJ) relaxations of a cation, with its vibrations, and its single points in four functionals and with spin–orbit coupling, in PySCF, 5 runs (2 to 7 atoms): 17 to 502 s each on 4 vCPUs (AMD EPYC).", "ωB97X-D3(BJ) relaxations of an anion, with its vibrations, and its single points in four functionals and with spin–orbit coupling, in PySCF, 4 runs (3 to 7 atoms): 29 to 1,056 s each on 4 vCPUs (AMD EPYC).", "CCSD(T) in a quadruple-zeta basis, in PySCF, 9 runs (3 to 5 atoms): 80 to 267 s each on 8 vCPUs (AMD EPYC, Intel Xeon).", "CCSD(T) in a quadruple-zeta basis, in PySCF, 5 runs (2 to 4 atoms): 7 to 14 s each on 4 vCPUs (AMD EPYC).", "ωB97X-D3(BJ) relaxations of an anion, in PySCF (2 atoms): 14 s on 4 vCPUs (AMD EPYC)."]}